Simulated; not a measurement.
{"property": "cleavage", "host": "MoSi2", "host_structure": "C11b", "plane": "(1 0 1)", "series": ["The cleavage of C11b MoSi2", "The cleavage of C11b crystals on (1 0 1)"], "definition": "The work of separation is the energy to part the crystal at a cut, per unit area, and so is the sum of the two new faces' energies. The rigid one moves the two sides apart with no atom relaxed, and the traction is its slope with the opening. The cut is the one with the lowest relaxed work that was found in the plane's own cell, and the lowest work also counts any wider cell that was searched. Griffith's toughness is the stress intensity at which a sharp mode-I crack on this plane releases the lowest work, by anisotropic elasticity in plane strain. It is given as a range over the directions of the crack's front. It leaves out lattice trapping and plastic flow, so a ductile metal's real toughness is far higher. The z axis is the plane's normal, so a slab's upper face is (1 0 1).", "method": "r²SCAN in VASP 6.6.1 (a patched build), on 18 atoms that are 17.8 Å thick, in a cell of 3.20 × 4.52 Å at 69°, with about 12.5 Å of vacuum once they're apart. The learned potential PET-MAD ranked 4 cuts of the plane's own cell, and searched the lowest for other forms, in 70 relaxations from shakes and bursts of heat. It searched 2 doubled cells likewise, for reconstructions and stepped cuts, in 592 more. r²SCAN then relaxed the starts that are listed, and every value and structure here is DFT's. No atom was added or removed, and a reconstruction of a longer period would be missed. Proposed forms in which a layer peels off were left out, since in a metastable crystal they begin another phase. So were clean faces on which the search's heat or hard shakes had put an atom on another element's site, or sunk one metal below another, which takes diffusion. The slab's middle, with 4 of its atoms, was held as in the crystal. The rest was relaxed on 60 k-points, and the energy is on 144 k-points, with Methfessel–Paxton smearing of 0.2 eV and, where its faces differ, a dipole correction. A relaxation had that only if the slab has a gap and its two vacuum levels differ by over 1 eV. The closed cell has the same points in the plane, and its cut was opened by lengthening its third vector, with fewer points along that as it opens, which can move the curve's tail by up to 3% of the work. All values are from plane waves to 600 eV and the PAW datasets Mo_sv_GW and Si. Stresses were corrected for the basis's Pulay stress. Moments, parallel on each face, were tried on any d elements among the atoms that lose bonds. A magnetic state is given if it's over 4 meV lower, so where moments are just setting in, a traction can be too high by a few per cent of the peak. PBEsol, RPBE and r²SCAN+rVV10 repeated the key energies, and the traction at r²SCAN's peak, as single points on its structures, strained to their own lattices, but for r²SCAN+rVV10, which is on r²SCAN's. The other functionals had the starting moments of r²SCAN's magnetic states, and tried no others. Bader's charges are from critic2. Neighbours are listed out to 3.14 Å, or to 1.22 times the nearest one's distance if that is more, and gaps are those on the k-mesh. There is no spin–orbit coupling, zero-point motion or temperature.", "known_errors": "The main method missed its check against published measurements, most of them taken from abstracts or at second hand: Griffith's toughness was off by 64% (1.3 MPa√m) at the median of 12 measured planes of metallic crystals, and too low in 9, as plastic flow adds to the real one, and the order was right in 60% of the pairs whose measurements differ by over 30%. The plane of lowest toughness was one that is seen to cleave most readily in 36 of 47 crystals. In a sample of planes, a finer k-mesh or a thicker slab moved the work by under 1%, but by 3% where a face reconstructs deeply. Single points in a second code, our DFT code, on the same structures gave most works within 2%, and all within about 4%. With dispersion a slab still attracts its images: twice the vacuum raised such functionals' works by up to 0.013 J/m², which is 3% of a layered crystal's. A harder search of the wider cells was then added wherever a wider form competes, except in metallic elements, but such a plane may have a still lower one. The traction is that of the cut of the lowest rigid work, and on the learned potential another cut's peak is over 10% lower in 4% of planes.", "rigid_work_of_separation_J_per_m2": {"r2SCAN": 5.0, "PBEsol": 5.31, "RPBE": 4.36, "r2SCAN+rVV10": 5.56}, "relaxed_work_of_separation_J_per_m2": {"r2SCAN": 4.66, "PBEsol": 5.01, "RPBE": 4.07, "r2SCAN+rVV10": 5.22}, "agreement_on_the_lowest_work": "The methods span 1.15 J/m², or 24% of their mean size.", "peak_traction_GPa": {"r2SCAN": 39.3, "PBEsol": 39.3, "RPBE": 35.2, "r2SCAN+rVV10": 40.3}, "agreement_on_the_traction": "The methods span 5.1 GPa, or 13% of their mean size.", "opening_at_the_peak_r2SCAN_ang": 0.56, "Griffith_toughness_r2SCAN_MPa_sqrt_m": [1.44, 1.45], "stiffness_along_the_normal_r2SCAN_GPa": 449, "cut": {"bonds_broken_in_the_cell": "1 Si–Si of 2.58 Å, 4 Mo–Si of 2.60 Å, 2 Si–Si of 2.63 Å", "outermost_atoms": "1 Si on both faces", "gap_between_its_atomic_planes_ang": 0.98, "bonds_broken_per_nm2": 51.8, "rigid_work_per_broken_bond_r2SCAN_eV": 0.6}, "perfect_crystal_r2SCAN": {"space_group": "I4/mmm (139)", "conventional_cell_to_which_the_indices_refer": {"a_ang": 3.202, "c_ang": 7.817}, "atoms": [{"element": "Si", "neighbours_ang": "1 Si at 2.575, 4 Mo at 2.605, 1 Mo at 2.621, 4 Si at 2.628", "bader_charge_e": -0.05}, {"element": "Mo", "neighbours_ang": "8 Si at 2.605, 2 Si at 2.621", "bader_charge_e": 0.1}]}, "rigid_opening_r2SCAN": {"columns": ["opening_ang", "energy_J_per_m2", "traction_GPa"], "rows": ["0 | 0.0 | -0.05", "0.15 | 0.168 | 20.8", "0.3 | 0.581 | 33.0", "0.45 | 1.125 | 38.4", "0.56 | 1.553 | 39.3", "0.6 | 1.71 | 39.2", "0.8 | 2.468 | 36.0", "1.05 | 3.282 | 28.7", "1.4 | 4.042 | 15.1", "1.9 | 4.527 | 6.12", "2.6 | 4.801 | 2.38", "3.6 | 4.942 | 0.74", "apart | 5.002 | –"]}, "starts_on_the_coarser_mesh_r2SCAN": [{"start": "the rigid cut", "work_J_per_m2": 4.66, "ended": "as the one given"}, {"start": "a shake of the best", "work_J_per_m2": 4.66}], "relaxed_slab_r2SCAN": {"work_function_eV": 5.08, "outermost_atoms_of_either_face": [{"element": "Si", "depth_ang": 0.0, "moved_outwards_ang": -0.17, "moved_sideways_ang": 0.1, "neighbours_ang": "2 Si at 2.503, 2 Mo at 2.543, 1 Mo at 2.619, 1 Si at 2.993", "bader_charge_e": -0.13}, {"element": "Mo", "depth_ang": 0.89, "moved_outwards_ang": -0.07, "moved_sideways_ang": 0.06, "neighbours_ang": "6 Si at 2.546, 2 Si at 2.619, 1 Mo at 3.136", "bader_charge_e": 0.17}, {"element": "Si", "depth_ang": 1.79, "moved_outwards_ang": 0.02, "moved_sideways_ang": 0.03, "neighbours_ang": "2 Si at 2.503, 2 Mo at 2.546, 1 Si at 2.593, 2 Si at 2.617, 1 Mo at 2.619, 2 Mo at 2.639", "bader_charge_e": -0.09}], "structure": {"cell_ang": [[3.202, 0.0, 0.0], [1.601, 4.224, 0.0], [0.0, 0.0, 29.3]], "atoms_ang": ["Si 0.000 -4.713 6.422", "Mo 0.000 1.273 7.316", "Si 0.000 -1.187 8.216", "Si 0.000 -3.587 9.195", "Mo 0.000 2.440 10.228", "Si 0.000 0.016 11.192", "Si 0.000 -2.381 12.173", "Mo 0.000 3.641 13.170", "Si 0.000 1.215 14.163", "Si 0.000 -1.167 15.139", "Mo 0.000 4.855 16.133", "Si 0.000 2.429 17.130", "Si 0.000 0.032 18.111", "Mo 0.000 6.056 19.075", "Si 0.000 3.635 20.107", "Si 0.000 1.235 21.087", "Mo 0.000 7.223 21.986", "Si 0.000 4.761 22.880"]}}, "run_times": ["r²SCAN relaxation of the crystal, in VASP (3 atoms): 440 s on 16 vCPUs (AMD EPYC).", "a search of cuts and their faces on the learned potential PET-MAD (18 atoms): 139 s on 16 vCPUs (Intel Xeon).", "r²SCAN relaxation of a slab, in VASP (18 atoms): 919 s on 16 vCPUs (Intel Xeon).", "r²SCAN trial of moments, in VASP (18 atoms): 604 s on 16 vCPUs (AMD EPYC).", "r²SCAN relaxation of a slab, from a shake, in VASP (18 atoms): 747 s on 16 vCPUs (AMD EPYC).", "r²SCAN single point of the closed cell, in VASP (18 atoms): 410 s on 16 vCPUs (AMD EPYC).", "r²SCAN single point of a slab, in VASP, 2 runs (18 atoms): 529 to 1,356 s each on 16 vCPUs (AMD EPYC, Intel Xeon).", "r²SCAN single point of a partly opened cut, in VASP, 11 runs (18 atoms): 325 to 1,176 s each on 16 vCPUs (AMD EPYC, Intel Xeon).", "PBEsol relaxation of the crystal, in VASP (3 atoms): 74 s on 16 vCPUs (AMD EPYC).", "PBEsol single point of the closed cell, in VASP (18 atoms): 699 s on 16 vCPUs (AMD EPYC).", "PBEsol single point of a slab, in VASP, 2 runs (18 atoms): 214 to 223 s each on 16 vCPUs (AMD EPYC, Intel Xeon).", "PBEsol single point of a partly opened cut, in VASP (18 atoms): 400 s on 16 vCPUs (AMD EPYC).", "RPBE relaxation of the crystal, in VASP (3 atoms): 117 s on 16 vCPUs (AMD EPYC).", "RPBE single point of the closed cell, in VASP (18 atoms): 470 s on 16 vCPUs (AMD EPYC).", "RPBE single point of a slab, in VASP, 2 runs (18 atoms): 257 to 330 s each on 16 vCPUs (AMD EPYC).", "RPBE single point of a partly opened cut, in VASP (18 atoms): 316 s on 16 vCPUs (AMD EPYC).", "r²SCAN+rVV10 single point of the closed cell, in VASP (18 atoms): 542 s on 16 vCPUs (AMD EPYC).", "r²SCAN+rVV10 single point of a slab, in VASP, 2 runs (18 atoms): 509 to 659 s each on 16 vCPUs (AMD EPYC).", "r²SCAN+rVV10 single point of a partly opened cut, in VASP (18 atoms): 458 s on 16 vCPUs (AMD EPYC).", "a search of faces in a wider cell on the learned potential PET-MAD, 4 runs (36 atoms): 308 to 759 s each on 16 vCPUs (AMD EPYC).", "r²SCAN phonons and stiffness of the unstrained crystal, in VASP (24 atoms): 1,636 s on 32 vCPUs (AMD EPYC)."]}